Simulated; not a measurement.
{"formula": "Ni2W(CN)8", "space_group": "I4/mcm", "property": "electronic permittivity and Born charges", "method": {"name": "HSE06 perturbation theory, with the ions held, on the structure from r²SCAN", "program": "dft", "known_error": "In our tests of HSE06 on 19 crystals without moments, the electronic permittivity was typically 2% from the measured one, and at worst 35% too low."}, "notes": ["The indices and the reflectance, at normal incidence, hold well below the gap and above the vibrations, and the polarisability is by Clausius and Mossotti's relation. A single permittivity is a mean over directions, and the single index and the reflectance follow from the mean electronic permittivity. The principal indices are listed lowest first, and the birefringence is their spread.", "Tensors have x along a and y in the plane of a and b, and a Born tensor is that of the atom at its site's listed position, with a row for each direction of the field.", "The structure's stability wasn't tested in HSE06.", "The values leave out spin–orbit coupling.", "The remaining notes are on the crystal's structure and ground state.", "The gap in r²SCAN is typically 20 to 30% too narrow, by our tests."], "caution": "Some of these results are doubtful; see the notes after them.", "values": {"electronic_permittivity": 2.82, "refractive_index": 1.68, "principal_refractive_indices": [1.654, 1.654, 1.727], "birefringence": 0.073, "reflectance_below_the_gap": 0.064, "electronic_polarisability_Å3_per_formula_unit": 33.6, "electronic_permittivity_tensor": [[2.74, 0, 0], [0, 2.74, 0], [0, 0, 2.98]], "born_charges_e": [{"site": "Ni", "mean": 1.18, "tensor": [[1.2, -0.66, 0], [-0.66, 1.2, 0], [0, 0, 1.14]]}, {"site": "W", "mean": -0.62, "tensor": [[-0.71, 0, 0], [0, -0.71, 0], [0, 0, -0.46]]}, {"site": "C", "mean": 0.54, "tensor": [[0.25, 0.44, 0.14], [0.33, 0.88, 0.22], [0.18, 0.39, 0.48]]}, {"site": "N", "mean": -0.75, "tensor": [[-0.5, -0.53, -0.4], [-0.42, -1.05, -0.57], [-0.42, -0.72, -0.71]]}]}, "structure": {"cell": {"a": 10.865, "c": 12.64}, "sites": [["Ni", "8h", 0.1852, 0.6852, 0], ["W", "4a", 0, 0, 0.25], ["C", "32m", 0.0658, 0.1492, 0.3452], ["N", "32m", 0.1061, 0.2252, 0.3992]], "relaxed_in": "r²SCAN", "starting_structure": "a measured one from the Crystallography Open Database"}, "ground_state": {"method": "r²SCAN", "program": "dft", "energy_above_hull_meV_per_atom": 420, "magnetic_order": "none"}, "notes_on_the_results": {"notes": ["Where the gap without exact exchange is narrow or closed, as it is here, HSE06's electronic permittivity can be far off."]}, "run_times": {"this_property": ["HSE06 single point (38 atoms, 16 k-points): 47 s on 16 vCPUs (AMD EPYC).", "HSE06 DFPT permittivity and Born charges with their ground state (38 atoms, 16 k-points): 26 min on 32 vCPUs (AMD EPYC).", "Together these used 14 vCPU-hours."]}}